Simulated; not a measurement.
{"formula": "Ba2Ca3Rh2", "space_group": "C2/m", "property": "relaxed structure and formation energy", "method": {"name": "r²SCAN", "program": "dft", "known_error": "On layered and molecular crystals in our tests, it missed measured formation enthalpies by 0.09 eV per atom on average, and without dispersion forces made volumes 4% too large. Its competing phases and elements may have used any of our builds. Put on one zero, their energies agreed within 0.13 meV per atom in nine of ten, but about one magnetic run in fifty ended in another state."}, "notes": ["A learned potential took the relaxation's first steps, and DFT finished it. No distortion of lower symmetry was looked for, except any that an order of spins or orbitals brings, so the crystal may be unstable against one.", "The hull is built from a list of measured and predicted phases of these elements, in the same method. Most of those were relaxed by a learned potential and then loosely by DFT, which in a few left the potential's cell as it was.", "In our tests the cohesive energies of 22 transition metals missed by 0.4 eV per atom on average, and a compound carries its elements' errors in proportion.", "The states at the Fermi level are averaged over about 0.1 eV.", "A label such as Ca1 counts that element's sites, in the structure's order.", "The formation energy is relative to bcc Ba, fcc Ca and fcc Rh.", "Our list of phases has no other structure of this formula, so none was compared."], "structure": {"cell": {"a": 13.041, "b": 4.125, "c": 9.386, "beta": 114.89}, "sites": [["Ba", "4i", 0.3288, 0, 0.2061], ["Ca", "2a", 0, 0, 0], ["Ca", "4i", 0.1316, 0, 0.4178], ["Rh", "4i", 0.3318, 0, 0.7738]], "relaxed_in": "r²SCAN", "before_relaxation": {"source": "a calculated one from the Alexandria database", "space_group": "C2/m", "cell": {"a": 12.833, "b": 4.229, "c": 9.287, "beta": 114.61}, "sites": [["Ba", "4i", 0.3368, 0, 0.2046], ["Ca", "2a", 0, 0, 0], ["Ca", "4i", 0.1333, 0, 0.423], ["Rh", "4i", 0.3368, 0, 0.7738]]}}, "values": {"formation_energy_eV_per_atom": -0.23, "energy_above_hull_meV_per_atom": 66, "cohesive_energy_eV_per_atom": 3.26, "band_gap_eV": 0.0, "states_at_fermi_level_per_eV_per_atom": 0.56, "unenhanced_sommerfeld_coefficient_mJ_per_K2_per_mol_of_atoms": 1.32, "density_g_per_cm3": 4.36, "volume_Å3_per_atom": 32.71, "magnetic_order": "none", "dimensions_of_bonding": 2, "is_polar": false, "nearest_neighbours_Å": {"Ca–Rh": 2.91, "Ba–Rh": 3.0}, "neighbours": {"Ba": "2 Rh at 3.00 Å (87° apart)", "Ca1": "4 Rh at 3.11 Å and 2 Ca at 3.56 Å", "Ca2": "3 Rh (2 at 2.91 and 1 at 3.26 Å, the nearest two 90° apart) and 3 Ca (2 at 3.49 and 1 at 3.56 Å)", "Rh": "5 Ca (2 at 2.91, 2 at 3.11 and 1 at 3.26 Å) and 2 Ba at 3.00 Å"}, "shortest_distances_of_other_pairs_Å": {"Ba–Ca": 3.86}, "lowest_mixture_of_other_formulas": [{"formula": "Ca5Rh2", "space_group": "C2/c", "share_of_atoms": 0.583, "formation_energy_eV_per_atom": -0.333, "structure_is_from": "Alexandria"}, {"formula": "Ba3Rh", "space_group": "C2/m", "share_of_atoms": 0.381, "formation_energy_eV_per_atom": -0.224, "structure_is_by_analogy": true}, {"formula": "CaRh2", "space_group": "P6_3/mmc", "share_of_atoms": 0.036, "formation_energy_eV_per_atom": -0.448, "structure_is_by_analogy": true}], "energy_above_that_mixture_meV_per_atom": 66}, "notes_on_the_results": {"notes": ["The strongest bonds, judged by their lengths, form layers, and the shortest contact between those is Ba–Rh at 4.07 Å.", "No moments survive from a start with parallel spins."]}, "run_times": {"relaxation_and_ground_state": ["The learned potential PET-MAD, first guess at the structure, which DFT may not use (7 atoms): 12 s on 4 vCPUs (AMD EPYC).", "r²SCAN single point, 3 runs (7 atoms): from 10 s (144 k-points, light settings) to 23 s (48 k-points, spin-polarised) on 4 vCPUs (AMD EPYC), summing to 55 s.", "r²SCAN single point (7 atoms, 432 k-points): 9 s on 16 vCPUs (AMD EPYC).", "r²SCAN relaxation (7 atoms, 189 k-points, 5 steps): 13 s on 16 vCPUs (AMD EPYC).", "r²SCAN single point with band energies (7 atoms, 240 k-points, bands at 282 k-points): 13 s on 16 vCPUs (AMD EPYC).", "Together these used 14 vCPU-minutes."]}}